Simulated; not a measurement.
{"material": "amorphous SiO₂/largely crystalline HfO₂ with an oxide layer of 75% Ag and 25% C", "family": "dipole layers between amorphous silica and largely crystalline hafnia", "design": {"dopant": "C", "codopant": "Ag", "share": 75}, "added_cations_1e14_per_cm2": {"Ag": 5.44, "C": 1.81}, "method": "Learned potentials made this structure. NEP89 quenched the two films, and PET-MAD relaxed them, and then, with every mass set to 25 u, melted the middle of the stack at 5000 K, held it at 3200 K for 4.5 ps, cooled it to 1400 K in 9 ps and then to 100 K, and relaxed it. r²SCAN at 500 eV (PAW, Γ point, dipole correction) then relaxed it for up to 12 steps, towards 0.12 eV/Å. Atoms tagged 0 stayed where the potentials put them, and those tagged 2 moved as one body. The undoped stacks' and crystalline oxides' values were calculated beforehand in the DFT code, with the same PAW files. A threshold shift is the vacuum step of a blank, which is the same stack with a layer of HfO₂, less this stack's. In trials with C alone, no chain of bonds joined the silica to the hafnia in 12 of 16 cells. The shift of such a cell is that of two separate faces with the oxide between them, and not of a bonded gate stack. About half of the carbon was free CO₂.", "check_against_measurements": "This method missed its check: for six elements, differences between mean shifts were 0.32 V off, where 0.25 was allowed and predicting no change gives 0.44. That supports a large change's direction, and not its size. The other quantities are unchecked. No measured shift was compared for Ag. No measured shift was compared for C.", "limits": "There is no silicon channel, gate metal or fixed charge, and the layer was put at the interface by hand. The potentials have no explicit long-range electrostatics. PET-MAD's energies favour large dipoles more than r²SCAN's do, so it probably exaggerates differences between layers. The slab's free faces can set its gap. The melt's height is fixed by an assumed volume for each oxide, which the added thickness mostly repeats.", "note": "This is one small glass. Its step scatters from glass to glass by 0.6 to 1.2 V, depending on the layer, so only the mean of many is a prediction. A state's shares are as the DFT code divides it among the atoms, and another division would give other shares.", "zero_of_the_shifts": "The blank only adds HfO₂ to HfO₂, which should shift nothing, yet its vacuum step lies 0.26 ± 0.05 V from that of the stack with no layer, for an unknown cause. So the zero of these shifts is unsure by about that much, and those from the blank were mostly more negative than the measured ones.", "threshold_shift_of_all_cells_V": {"mean": -0.906, "standard_error": 0.093, "cells": 125, "mean_from_the_stack_with_no_layer": -0.631}, "r2SCAN": {"vacuum_step_hafnia_less_silica_eV": 0.064, "slab_gap_eV": 2.43, "highest_filled_state_shares": {"O": 0.55, "Si": 0.0, "Hf": 0.01, "Ag": 0.43, "C": 0.01}, "lowest_empty_state_shares": {"O": 0.44, "Si": 0.03, "Hf": 0.04, "Ag": 0.49, "C": 0.01}, "threshold_shift_V": -1.235, "largest_force_left_eV_per_angstrom": 0.11, "dopants": {"Ag": {"effective_coordination_number": 2.65, "oxygen_bond_angstrom": 2.266, "share_of_its_oxygens_on_Si": 0.08, "share_of_its_oxygens_on_Hf": 0.67}, "C": {"effective_coordination_number": 2.94, "oxygen_bond_angstrom": 1.289, "share_of_its_oxygens_on_Si": 0.0, "share_of_its_oxygens_on_Hf": 0.5}}, "Si_O_Si_bridges": 48, "oxygens_on_one_Si": 0, "O_O_bonds": 0}, "structure_from_the_learned_potentials": {"cell_angstrom": [10.5, 10.5, 29.0], "elements": "O O O O O Si Si O O O O O O O Si O O Si O O O Si Si Si Si O O Si O O O Si O Si O O O O O O O Si O O O Si O Si O O Si Si O O Si O Si O O Si Si O O O Si O Si O O Si O Si Hf Hf Hf Hf Hf O O O O Hf O O Hf O Hf Hf Hf O O O O Hf O Hf O O O O O O O O O O O O O O O Hf Hf O Hf O Hf O O O Hf O Hf O O O O Hf O Hf O Hf Hf Hf O O O O O O O O O Hf O O O O Ag O C Ag Ag Ag Ag Ag O O C", "tags": "111011110011111000011110100010110000011011011000010000010010110001100001212121212122212122111222111222212211211212212212111122111111212212212211111111111111111", "positions_angstrom": [[2.881, 8.579, 12.692], [2.342, 7.49, 10.365], [2.173, 4.588, 10.081], [6.349, 4.383, 5.808], [7.062, 8.903, 9.47], [3.092, 7.227, 11.773], [1.864, 4.479, 11.664], [4.698, 7.16, 11.513], [3.03, 7.819, 6.16], [0.044, 4.913, 8.538], [10.332, 0.273, 10.023], [8.025, 3.508, 12.143], [8.625, 9.818, 11.757], [6.107, 5.059, 11.591], [2.424, 10.046, 12.082], [4.617, 9.996, 6.328], [5.6, 1.878, 5.814], [1.66, 4.864, 8.594], [2.139, 3.711, 7.562], [2.396, 5.874, 12.36], [7.39, 7.449, 11.599], [6.522, 3.498, 11.526], [2.457, 8.809, 9.431], [7.954, 4.515, 6.072], [6.093, 6.537, 10.992], [3.749, 8.804, 8.509], [10.024, 2.492, 7.494], [2.183, 3.877, 5.941], [6.501, 2.927, 10.003], [4.959, 3.397, 7.887], [0.827, 10.168, 12.418], [9.508, 3.187, 11.54], [3.728, 3.622, 5.511], [8.817, 10.15, 6.208], [9.662, 0.844, 5.476], [1.021, 2.878, 5.346], [1.15, 9.013, 8.506], [5.395, 2.63, 12.345], [6.296, 6.497, 9.385], [2.187, 6.271, 7.999], [1.045, 10.355, 19.113], [3.912, 2.167, 11.79], [5.723, 0.973, 8.286], [9.512, 8.328, 9.892], [2.595, 10.032, 10.472], [6.803, 7.678, 8.359], [1.872, 5.429, 5.533], [10.202, 9.527, 8.99], [5.679, 7.827, 7.19], [3.396, 0.783, 12.503], [5.149, 3.364, 6.259], [10.038, 2.383, 5.866], [9.385, 9.998, 7.709], [8.171, 4.303, 7.687], [5.798, 0.552, 6.704], [4.082, 2.072, 10.156], [9.48, 3.697, 8.435], [8.848, 3.365, 5.326], [9.809, 1.717, 12.144], [4.233, 8.568, 6.995], [8.131, 8.655, 10.702], [9.301, 3.149, 9.938], [7.244, 10.468, 6.325], [8.555, 5.945, 5.555], [9.135, 7.288, 6.275], [2.783, 3.263, 12.197], [5.291, 2.332, 9.076], [8.223, 7.359, 7.634], [0.26, 7.228, 6.452], [1.817, 6.752, 6.488], [8.934, 8.699, 5.473], [10.022, 0.22, 11.614], [0.995, 1.357, 23.238], [5.293, 4.887, 19.615], [3.59, 3.107, 22.153], [10.491, 8.392, 19.438], [8.838, 6.607, 22.13], [3.479, 1.412, 18.093], [2.473, 4.856, 21.858], [6.429, 6.626, 19.858], [7.718, 4.858, 21.845], [2.705, 3.323, 18.193], [4.96, 3.111, 23.627], [7.402, 10.101, 23.663], [6.254, 1.356, 23.249], [6.368, 3.082, 19.885], [3.59, 6.609, 22.15], [7.73, 3.165, 18.333], [8.836, 10.107, 22.129], [2.147, 3.105, 23.674], [7.861, 5.934, 15.96], [1.454, 8.22, 17.936], [3.177, 9.981, 16.097], [6.255, 4.857, 23.247], [10.205, 3.107, 23.605], [0.999, 4.854, 23.24], [1.031, 2.888, 19.268], [9.186, 4.76, 14.613], [7.376, 10.144, 16.025], [5.0, 1.363, 21.668], [5.0, 8.357, 21.666], [7.404, 6.607, 23.661], [2.145, 6.607, 23.667], [3.877, 10.069, 19.926], [7.719, 8.356, 21.842], [10.247, 1.36, 21.648], [3.819, 3.167, 19.971], [9.074, 3.125, 20.002], [10.248, 8.361, 21.65], [6.649, 8.195, 17.918], [8.922, 1.352, 18.02], [6.256, 8.354, 23.245], [7.824, 6.552, 18.294], [7.403, 3.108, 23.663], [0.999, 8.358, 23.238], [3.871, 6.608, 20.08], [3.588, 10.11, 22.15], [4.959, 10.11, 23.622], [6.261, 1.79, 17.757], [2.144, 10.108, 23.671], [2.778, 9.884, 18.047], [9.115, 6.63, 19.938], [5.125, 1.409, 19.455], [6.371, 10.213, 19.426], [10.206, 6.608, 23.604], [4.959, 6.609, 23.626], [9.146, 4.844, 18.074], [5.34, 8.369, 19.542], [7.903, 3.665, 16.068], [2.596, 6.599, 18.484], [1.389, 4.988, 17.983], [10.49, 4.848, 19.505], [8.836, 3.108, 22.13], [10.23, 1.312, 19.551], [2.472, 1.359, 21.855], [10.247, 4.855, 21.652], [9.148, 8.338, 17.944], [2.474, 8.361, 21.857], [4.998, 4.862, 21.667], [9.123, 10.038, 19.985], [10.203, 10.113, 23.604], [7.718, 1.356, 21.852], [2.744, 5.789, 15.609], [7.81, 9.941, 17.951], [6.628, 4.879, 18.094], [1.12, 6.627, 19.877], [2.872, 3.594, 16.073], [3.922, 4.967, 18.127], [7.833, 1.582, 15.318], [0.267, 4.173, 11.917], [8.329, 4.779, 15.561], [5.263, 10.141, 15.906], [5.222, 2.579, 15.953], [7.86, 6.9, 13.916], [0.582, 5.22, 15.592], [3.154, 7.95, 15.397], [3.971, 8.188, 18.088], [4.583, 4.615, 15.073], [3.446, 4.683, 15.568]]}, "structure_after_r2SCAN": {"cell_angstrom": [10.5, 10.5, 29.0], "elements": "O O O O O Si Si O O O O O O O Si O O Si O O O Si Si Si Si O O Si O O O Si O Si O O O O O O O Si O O O Si O Si O O Si Si O O Si O Si O O Si Si O O O Si O Si O O Si O Si Hf Hf Hf Hf Hf O O O O Hf O O Hf O Hf Hf Hf O O O O Hf O Hf O O O O O O O O O O O O O O O Hf Hf O Hf O Hf O O O Hf O Hf O O O O Hf O Hf O Hf Hf Hf O O O O O O O O O Hf O O O O Ag O C Ag Ag Ag Ag Ag O O C", "tags": "111011110011111000011110100010110000011011011000010000010010110001100001212121212122212122111222111222212211211212212212111122111111212212212211111111111111111", "positions_angstrom": [[2.88, 8.624, 12.658], [2.337, 7.507, 10.368], [2.193, 4.594, 10.069], [6.349, 4.383, 5.808], [7.081, 8.938, 9.41], [3.095, 7.25, 11.78], [1.877, 4.498, 11.655], [4.688, 7.169, 11.496], [3.03, 7.819, 6.16], [0.044, 4.913, 8.538], [10.326, 0.29, 10.0], [8.038, 3.532, 12.137], [8.601, 9.849, 11.719], [6.095, 5.054, 11.512], [2.41, 10.076, 12.052], [4.617, 9.996, 6.328], [5.6, 1.878, 5.814], [1.66, 4.864, 8.594], [2.139, 3.711, 7.562], [2.376, 5.897, 12.344], [7.37, 7.475, 11.521], [6.529, 3.516, 11.51], [2.455, 8.817, 9.434], [7.954, 4.515, 6.072], [6.098, 6.56, 10.99], [3.749, 8.804, 8.509], [10.024, 2.492, 7.494], [2.183, 3.877, 5.941], [6.526, 2.902, 9.997], [4.959, 3.397, 7.887], [0.813, 10.186, 12.389], [9.517, 3.206, 11.519], [3.728, 3.622, 5.511], [8.817, 10.15, 6.208], [9.662, 0.844, 5.476], [1.021, 2.878, 5.346], [1.15, 9.013, 8.506], [5.414, 2.637, 12.34], [6.262, 6.514, 9.365], [2.187, 6.271, 7.999], [1.612, 11.315, 18.474], [3.923, 2.193, 11.79], [5.723, 0.973, 8.286], [9.516, 8.337, 9.89], [2.579, 10.063, 10.442], [6.803, 7.678, 8.359], [1.872, 5.429, 5.533], [10.202, 9.527, 8.99], [5.679, 7.827, 7.19], [3.386, 0.808, 12.46], [5.149, 3.364, 6.259], [10.038, 2.383, 5.866], [9.385, 9.998, 7.709], [8.171, 4.303, 7.687], [5.798, 0.552, 6.704], [4.091, 2.097, 10.153], [9.48, 3.697, 8.435], [8.848, 3.365, 5.326], [9.804, 1.735, 12.122], [4.233, 8.568, 6.995], [8.115, 8.657, 10.68], [9.288, 3.145, 9.924], [7.244, 10.468, 6.325], [8.555, 5.945, 5.555], [9.135, 7.288, 6.275], [2.811, 3.299, 12.19], [5.303, 2.336, 9.081], [8.223, 7.359, 7.634], [0.26, 7.228, 6.452], [1.817, 6.752, 6.488], [8.934, 8.699, 5.473], [10.004, 0.233, 11.591], [1.568, 2.312, 22.61], [5.856, 5.833, 18.996], [4.163, 4.062, 21.525], [11.08, 9.35, 18.801], [9.411, 7.562, 21.502], [4.076, 2.37, 17.47], [3.047, 5.811, 21.229], [6.997, 7.585, 19.237], [8.292, 5.813, 21.217], [3.275, 4.26, 17.586], [5.534, 4.066, 22.998], [7.976, 11.056, 23.035], [6.828, 2.31, 22.621], [6.93, 4.009, 19.223], [4.164, 7.564, 21.522], [8.305, 4.123, 17.686], [9.409, 11.062, 21.501], [2.72, 4.06, 23.046], [8.391, 6.962, 15.48], [2.04, 9.178, 17.303], [3.859, 10.926, 15.502], [6.828, 5.812, 22.618], [10.778, 4.062, 22.977], [1.573, 5.809, 22.612], [1.608, 3.845, 18.661], [9.72, 5.83, 14.084], [8.058, 11.062, 15.391], [5.573, 2.318, 21.039], [5.574, 9.312, 21.038], [7.977, 7.562, 23.032], [2.719, 7.562, 23.038], [4.442, 11.007, 19.282], [8.293, 9.311, 21.214], [10.82, 2.315, 21.02], [4.392, 4.118, 19.353], [9.639, 4.08, 19.366], [10.821, 9.316, 21.022], [7.235, 9.187, 17.308], [9.539, 2.312, 17.369], [6.83, 9.309, 22.616], [8.394, 7.502, 17.692], [7.976, 4.063, 23.034], [1.572, 9.313, 22.609], [4.443, 7.564, 19.443], [4.162, 11.065, 21.521], [5.532, 11.065, 22.993], [6.903, 2.623, 17.128], [2.718, 11.063, 23.042], [3.364, 10.831, 17.416], [9.7, 7.579, 19.313], [5.699, 2.353, 18.836], [6.947, 11.159, 18.868], [10.779, 7.563, 22.976], [5.532, 7.564, 22.998], [9.725, 5.794, 17.452], [5.905, 9.31, 18.925], [8.399, 4.695, 15.468], [3.169, 7.545, 17.845], [1.958, 5.932, 17.367], [11.054, 5.808, 18.891], [9.41, 4.063, 21.502], [10.822, 2.283, 18.927], [3.045, 2.314, 21.227], [10.821, 5.81, 21.024], [9.725, 9.315, 17.332], [3.048, 9.316, 21.228], [5.571, 5.817, 21.039], [9.678, 11.008, 19.336], [10.776, 11.068, 22.975], [8.292, 2.311, 21.223], [3.404, 6.734, 15.032], [8.401, 10.95, 17.433], [7.2, 5.827, 17.51], [1.697, 7.586, 19.236], [3.403, 4.526, 15.476], [4.494, 5.897, 17.505], [8.437, 2.586, 14.678], [0.289, 4.162, 11.869], [8.854, 5.833, 14.994], [5.919, 11.103, 15.281], [5.81, 3.482, 15.349], [8.056, 8.996, 14.644], [1.109, 6.148, 15.157], [4.272, 8.814, 14.877], [4.559, 9.122, 17.446], [5.141, 5.455, 14.436], [4.019, 5.588, 14.966]]}, "run_times": ["melt and quench of 2 cells with the learned potential PET-MAD, 64 runs (159 atoms): 2,135 to 7,452 s each on 4 vCPUs (AMD EPYC, Intel Xeon).", "r²SCAN relaxation, 126 runs (159 atoms): 114 to 886 s each on 16 vCPUs (AMD EPYC, Intel Xeon).", "HSE06 single point, 4 runs (159 atoms): 567 to 666 s each on 16 vCPUs (AMD EPYC, Intel Xeon)."]}